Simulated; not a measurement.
{"formula": "RbLiMnBr4", "space_group": "P2_1/m", "property": "Bader charges", "method": {"name": "r²SCAN+U+rVV10 (U = 1.7 eV on Mn), with Bader's analysis of the density", "program": "our DFT code", "known_error": "In our tests on over 100 crystals, our DFT code's and VASP's mean charges of an element differed by 0.01 e in the median, and by about 0.3 e at most, in perchlorates, where our DFT code's match a calculation with all the electrons."}, "notes": ["A Bader charge is not an oxidation state: in a salt it's usually smaller, and in an alloy it also counts how the atoms share the space.", "Our own script averages the atoms' charges, and gives any maximum of the density on a bond between two like atoms of a non-metal or metalloid to those atoms.", "The remaining notes are on the crystal's structure and ground state.", "In our tests on five chlorides and bromides, the gap in r²SCAN with a U was up to 1.5 eV too narrow.", "r²SCAN+U+rVV10 can choose the wrong magnetic order, or give one to a crystal that really has none."], "values": {"mean_charges_e": {"Rb": 0.86, "Li": 0.9, "Mn": 1.3, "Br": -0.77}, "mean_basin_volumes_Å3": {"Rb": 29.1, "Li": 3.9, "Mn": 14.8, "Br": 41.1}}, "structure": {"cell": {"a": 6.514, "b": 7.482, "c": 8.977, "beta": 103.58}, "sites": [["Rb", "2e", 0.2222, 0.25, 0.0717], ["Li", "2e", 0.3129, 0.25, 0.6639], ["Mn", "2e", 0.8102, 0.25, 0.6523], ["Br", "2e", 0.4837, 0.25, 0.4423], ["Br", "2e", 0.6433, 0.25, 0.8864], ["Br", "4f", 0.0763, 0.0004, 0.7199]], "relaxed_in": "r²SCAN+U+rVV10 (U = 1.7 eV on Mn)", "starting_structure": "a calculated one from the Alexandria database"}, "ground_state": {"method": "r²SCAN+U+rVV10", "program": "our DFT code", "energy_above_hull_meV_per_atom": 65, "magnetic_order": "antiferromagnetic"}, "run_times": {"this_property": ["Our DFT code, r²SCAN+U+rVV10 single point with Bader charges (14 atoms, 90 k-points, spin-polarised): 65 s on 16 vCPUs (Intel Xeon)."]}}